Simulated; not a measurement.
{"step": "Si–H → H in one of that atom's back bonds", "site": "a dangling bond on Si, backed by two O and one Si", "place": "1.4 Å into the amorphous SiO₂ from interface 1, Si(111) under SiO₂", "stack": "SiO₂ on Si(111)", "model": "The clean cell has 273 atoms and is 11.5 × 13.3 Å in the plane. It repeats 18 Å of Si and 12 Å of amorphous SiO₂, with no vacuum. In the plane the Si has r²SCAN's lattice constant (a = 5.444 Å). The film is one small, fully bonded network of about 2.3 g/cm³, which stands in for the glass. The channel's atoms with one, two and three bonds to O number 10, 1 and 0 at interface 1, and 10, 0 and 0 at interface 2. The cell is one of 48 networks that were annealed by switching bonds under a model of springs, with six H atoms on chosen sorts of site. The learned potential PET-MAD relaxed the lowest, and r²SCAN chose among eight for a low energy, a clean gap, a small field in the channel and a usual density. The cell was aged until 47 anneals and pushes with PET-MAD proposed nothing that r²SCAN put 0.01 eV lower. r²SCAN then relaxed its atoms and its period. A real interface has many local structures, and this is only one.", "method": "Plane-wave PAW DFT in our DFT code, with waves that fade out about a cutoff of 510 eV and end at 561, the one k-point (¼, ¼, ¼) and 0.01 eV of Gaussian smearing. A model of springs sketched routes for this step, with its possible partners and the sides from which they meet. PET-MAD and another learned potential followed those, and proposed 2 routes. The meta-GGA r²SCAN took a single point at each one's top, and relaxed the ends of each, with all atoms free in a fixed lattice. It ran a climbing-image nudged elastic band of five inner images on 1 of them. The screened hybrid HSE06 then relaxed that route's ends and band again. The values in the double range-separated hybrid HISS are single points on HSE06's structures. The values in the GGA RPBE are single points on r²SCAN's structures. The periodic images of each stage's fitted dipole are removed by this study's own model of layered dielectrics. Every functional's start, top and end were solved with a search for lower electronic states. This is one step at one site of one model, and another mechanism can be lower. The energies have no vibrations, tunnelling or temperature.", "known_errors": "Against 10 measured activation energies of H₂'s reaction with dangling bonds and of the H's loss, with zero-point terms, HSE06 was 0.35 eV off on average (16% of their size). That missed our marks, but beat predicting no change between like cases. The others' mean misses were: HISS 0.36 eV (17%), r²SCAN 0.39 eV (18%). At the Si and Ge of a channel, its barriers counted from H₂ in the gas were on average 0.33 eV too low (21%), and its energies to free an H atom 0.48 eV too high (18%). Some of the measured barriers count from H₂ dissolved in the oxide, which could move that first error by 0.1 eV (6%) either way. Those are all in Si, SiGe, SiC or SiO₂, and no other material's, passivant's or step's energy was checked. In 162 cases drawn at random, a wider search from another seed found a top over 0.1 eV lower in r²SCAN for 11, by up to 1.05 eV (65% of its barrier). In 124 cases, VASP's r²SCAN barrier on the same structures differed by 0.01 eV on average (0.9%).", "notes": ["In HSE06 H274 ends on Si135 alone, and not midway in a bond.", "The two paths differ in whether Si146–H274 changes, so some of the functionals' spread may come from that.", "In HISS the top is lower with more unpaired spins than the path had, and has that state's energy, without a relaxation of its own."], "conventions": "The reaction energy is the end's less the start's. Each is this route's own local minimum, with the reactants or the products side by side, and their lowest form can lie well under it. Atoms keep their numbers in the clean stack, but for added ones and the site's own H, which follow those, and z runs across the layers. Each near atom is given in one periodic image, so a bond may cross the cell's edge. An IAO charge is an atom's charge in our DFT code's intrinsic atomic orbitals.", "bonds_in_HSE06": {"broken": ["Si135–Si146", "Si146–H274"], "formed": ["Si135–H274"]}, "barrier_eV": {"HSE06": 2.73, "HISS": 2.96, "r²SCAN": 2.62, "RPBE": 2.46}, "reverse_barrier_eV": {"HSE06": 0.74, "HISS": 0.83, "r²SCAN": 0.64, "RPBE": 0.59}, "reaction_energy_eV": {"HSE06": 1.99, "HISS": 2.13, "r²SCAN": 1.98, "RPBE": 1.86}, "agreement_of_the_functionals": {"spread_of_the_barrier": "0.50 eV, or 18% of HSE06's barrier", "all_give_the_reaction_energy_one_sign": true}, "paths": {"HSE06": {"distance_along_it_angstrom": [0.0, 0.45, 1.08, 1.64, 2.23, 2.76, 3.31], "uncorrected_energy_eV": [0.0, 0.08, 1.2, 2.73, 2.17, 2.0, 1.99], "lengths_angstrom": {"Si135–Si146": [2.34, 2.33, 2.47, 2.91, 3.17, 3.35, 3.38], "Si135–H274": [3.17, 2.97, 2.38, 2.04, 1.59, 1.51, 1.49], "Si146–H274": [1.48, 1.48, 1.45, 1.5, 1.75, 1.85, 1.91]}}, "r²SCAN": {"distance_along_it_angstrom": [0.0, 0.74, 1.37, 2.09, 2.94, 3.69, 4.28], "uncorrected_energy_eV": [0.0, 0.03, 0.0, 0.33, 2.62, 2.05, 1.98], "lengths_angstrom": {"Si135–Si146": [2.34, 2.34, 2.34, 2.34, 2.91, 3.22, 3.34], "Si135–H274": [3.17, 3.17, 3.17, 2.71, 2.07, 1.56, 1.51]}}}, "hydrogen's_vibrations_in_r²SCAN": {"moving_atoms_with_all_others_held": ["H274"], "harmonic_modes_per_cm": {"start": [755, 813, 2175], "top": ["770i", 799, 2103], "end": [477, 631, 2037]}, "zero_point_energy_to_add_eV": {"barrier": {"H": -0.052, "D": -0.037}, "reverse_barrier": {"H": -0.015, "D": -0.011}, "reaction_energy": {"H": -0.037, "D": -0.026}}}, "rates": {"about": "Estimates as (kT/h) exp(−barrier/kT), with any zero-point term above, and with no entropy or tunnelling. They are for atoms that already lie as at that end, so the supply of a reactant isn't in them. A barrier under 0.15 eV has none, nor has a path with no top between its ends, or an end that is held or that lies over a dip. The isotope ratio is from the harmonic partition functions of the modes above. An error of 0.1 eV is a factor of 18 at 125 °C, and of 6 at 400 °C.", "forward at 125 °C": {"log10_per_second": {"HSE06": -21.0, "HISS": -23.9, "r²SCAN": -19.6, "RPBE": -17.6}, "spread_in_decades": 6.3, "rate_over_that_with_D_for_every_moving_H": 1.7}, "forward at 400 °C": {"log10_per_second": {"HSE06": -6.9, "HISS": -8.6, "r²SCAN": -6.1, "RPBE": -4.9}, "spread_in_decades": 3.7, "rate_over_that_with_D_for_every_moving_H": 1.5}, "reverse at 125 °C": {"log10_per_second": {"HSE06": 3.7, "HISS": 2.6, "r²SCAN": 5.0, "RPBE": 5.6}, "spread_in_decades": 3.0, "rate_over_that_with_D_for_every_moving_H": 1.4}, "reverse at 400 °C": {"log10_per_second": {"HSE06": 7.7, "HISS": 7.0, "r²SCAN": 8.5, "RPBE": 8.8}, "spread_in_decades": 1.8, "rate_over_that_with_D_for_every_moving_H": 1.4}}, "electrons_in_HSE06": {"gap of Si, eV": 1.13, "start": {"iao_charges": {"H274": -0.15, "Si146": 1.18, "Si135": -0.11}}, "top": {"iao_charges": {"H274": -0.04, "Si146": 1.1, "Si135": -0.1}, "localised orbitals over the valence edge of Si": [{"eV": 0.19, "spin": "both", "filling": 1.0, "largest_shares": {"Si135": 0.23, "Si146": 0.22, "H274": 0.12, "O199": 0.05}}]}, "end": {"iao_charges": {"H274": -0.12, "Si146": 0.87, "Si135": 0.15}, "localised orbitals over the valence edge of Si": [{"eV": -0.6, "spin": "both", "filling": 1.0, "largest_shares": {"Si146": 0.18, "O199": 0.03}}, {"eV": -0.58, "spin": "both", "filling": 1.0, "largest_shares": {"Si146": 0.18, "O199": 0.03}}]}}, "ends_in_HSE06": {"start": [{"atom": "H274", "bonds_angstrom": {"Si146": 1.48}}, {"atom": "Si146", "bonds_angstrom": {"H274": 1.48, "O256": 1.642, "O199": 1.651, "Si135": 2.342}, "bond_angles_degrees": [105.2, 107.9, 108.5, 110.3, 110.6, 114.3]}, {"atom": "Si135", "bonds_angstrom": {"Si146": 2.342, "Si124": 2.346, "Si126": 2.354, "Si129": 2.364}, "bond_angles_degrees": [105.8, 107.1, 108.8, 109.0, 111.6, 114.3]}], "end": [{"atom": "H274", "bonds_angstrom": {"Si135": 1.489}}, {"atom": "Si146", "bonds_angstrom": {"O256": 1.685, "O199": 1.703}, "bond_angles_degrees": [105.2]}, {"atom": "Si135", "bonds_angstrom": {"H274": 1.489, "Si126": 2.331, "Si124": 2.333, "Si129": 2.348}, "bond_angles_degrees": [100.8, 102.6, 107.1, 112.7, 113.2, 118.1]}]}, "near_atoms_in_HSE06_angstrom": {"start": {"H274": [0.29, -0.31, 1.05], "Si146": [-0.76, 0.67, 0.68], "Si135": [-0.97, 0.77, -1.65], "O199": [-2.21, 0.11, 1.22], "O256": [-0.32, 2.13, 1.29], "Si126": [-0.95, -1.44, -2.45], "Si124": [0.95, 1.88, -2.42], "O244": [0.6, -3.16, -0.09], "Si134": [0.89, -2.7, -1.67], "O235": [3.21, 1.29, 0.09], "O217": [-2.75, -2.24, 0.05], "Si178": [-2.95, -1.33, 1.38], "Si174": [0.69, 3.41, 1.33], "O152": [0.46, 0.67, 3.77], "Si138": [-2.86, -2.48, -1.59], "O220": [-2.35, -2.0, 2.7], "Si129": [-3.0, 1.79, -2.29], "O271": [0.72, 4.15, -0.1], "O223": [2.22, 3.04, 1.7], "H153": [-0.32, 1.07, 4.15], "Si141": [0.83, 4.12, -1.73], "O232": [-2.94, 3.81, 0.13], "Si114": [-0.98, -1.45, -4.8], "Si112": [0.94, 1.88, -4.77], "Si117": [-2.97, 1.86, -4.69]}, "top, those over 0.1 Å from the start": {"H274": [0.0, 0.0, 0.0], "Si146": [-0.61, 0.59, 1.23], "O199": [-2.19, 0.16, 1.37], "O256": [-0.32, 2.18, 1.43], "O217": [-2.72, -2.14, 0.05], "O152": [0.38, 0.69, 3.83], "H153": [-0.27, 1.26, 4.26]}, "end, those over 0.1 Å from the start": {"H274": [-0.85, 0.71, -0.42], "Si146": [-0.38, 0.42, 1.41], "Si135": [-0.99, 0.77, -1.9], "O199": [-2.04, 0.08, 1.51], "O256": [-0.25, 2.09, 1.54], "O217": [-2.72, -2.11, 0.06], "O152": [0.37, 0.68, 3.92], "O220": [-2.5, -2.15, 2.73], "O271": [0.67, 4.01, -0.08], "H153": [-0.22, 1.31, 4.33]}}, "run_times": ["r²SCAN relaxation in our DFT code (273 atoms): 68 s on 16 vCPUs (AMD EPYC).", "r²SCAN single point with a search for lower states in our DFT code, 4 runs (273 atoms): 159 to 332 s each on 16 vCPUs (AMD EPYC).", "sketches of the reaction's routes from a model of springs: 6 s on 2 vCPUs (AMD EPYC).", "searches for saddles and their ends with a learned potential, and not DFT (273 atoms): 6 s on one shared H100.", "r²SCAN single point in our DFT code, 2 runs (273 atoms): 39 to 48 s each on 16 vCPUs (AMD EPYC).", "r²SCAN relaxation of a reaction's end in our DFT code, 4 runs (273 atoms): 97 to 195 s each on 16 vCPUs (AMD EPYC, AMD EPYC 9755, Intel Xeon, Intel Xeon 6975P-C).", "search of the reaction's routes with the learned potential PET-MAD (273 atoms): 828 s on 16 vCPUs (AMD EPYC).", "r²SCAN elastic band in our DFT code (273 atoms): 996 s on 16 vCPUs (AMD EPYC).", "HSE06 relaxation in our DFT code (273 atoms): 340 s on 16 vCPUs (AMD EPYC).", "HSE06 single point with a search for lower states in our DFT code (273 atoms): 35 s on one H200.", "HSE06 relaxation of a reaction's end in our DFT code, 2 runs (273 atoms): 376 to 395 s each on 16 vCPUs (Intel Xeon).", "HSE06 elastic band in our DFT code (273 atoms): 3,825 s on 32 vCPUs (AMD EPYC).", "HSE06 single point with a search for lower states in our DFT code, 3 runs (273 atoms): 35 to 55 s each on one H100.", "HISS single point with a search for lower states in our DFT code, 3 runs (273 atoms): 50 to 151 s each on one H100.", "HISS single point with a search for lower states in our DFT code (273 atoms): 85 s on one H200.", "RPBE single point with a search for lower states in our DFT code, 4 runs (273 atoms): 81 to 229 s each on 16 vCPUs (AMD EPYC, Intel Xeon).", "r²SCAN displacements of hydrogen in our DFT code, 3 runs (273 atoms): 138 to 294 s each on 16 vCPUs (AMD EPYC, Intel Xeon)."]}